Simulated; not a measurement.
{"formula": "MnNbO4", "space_group": "P2/c", "property": "band gap", "method": {"name": "HSE06, without phonons or spin–orbit coupling", "program": "dft", "known_error": "In our tests on 44 magnetic insulators of 3d metals, HSE06 missed the measured gap, mostly an edge of absorption, by 0.7 eV on average, and was usually too wide."}, "notes": ["Whether the gap is direct is judged in the zone of the magnetic cell, which is twice as large as the crystal's primitive cell and folds its bands.", "The remaining notes are on the crystal's structure and ground state.", "r²SCAN+U can choose the wrong magnetic order, or give one to a crystal that really has none."], "values": {"band_gap_eV": 2.05, "gap_type": "direct", "least_direct_gap_eV": 2.05, "sizes_of_the_largest_moments_within_atomic_spheres_μB": {"Mn": 3.31}}, "structure": {"cell": {"a": 4.665, "b": 5.686, "c": 4.963, "beta": 91.63}, "sites": [["Mn", "2e", 0, 0.1595, 0.25], ["Nb", "2f", 0.5, 0.6724, 0.25], ["O", "4g", 0.2268, 0.1242, 0.5698], ["O", "4g", 0.278, 0.3861, 0.0721]], "relaxed_in": "r²SCAN+U (U = 1.7 eV on Mn)", "starting_structure": "a calculated one from the Alexandria database"}, "ground_state": {"method": "r²SCAN+U", "program": "dft", "energy_above_hull_meV_per_atom": 17, "band_gap_eV": 0.8, "magnetic_order": "antiferromagnetic"}, "run_times": {"this_property": ["HSE06 single point with band energies (24 atoms, 30 k-points, bands at 7 k-points, spin-polarised): 54 s on 16 vCPUs (AMD EPYC)."]}}